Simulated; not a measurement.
{"formula": "LaCu0.75Ga0.25O3", "space_group": "R-3c", "property": "random alloy", "of": {"alloy": "LaCu1-xGaxO3", "x": 0.25}, "method": {"name": "r²SCAN on a special quasirandom cell of 80 atoms, at 0 K and without the entropy of mixing; the gap is HSE06's without spin–orbit coupling, from that cell's highest filled level to its lowest empty one", "program": "The DFT code, and icet 4.0 for the arrangement", "known_error": "In our tests on nine magnetic oxides of copper, HSE06's gap was always wider than the measured one, by 1.4 eV on average."}, "notes": ["The gap is that of one small arrangement, whose outermost levels may lie on a few atoms, so it can differ in a larger cell.", "In our tests two codes' mixing energies differed by up to 1.3 meV per atom, which here would be 0.03 eV in the interaction parameter.", "Without a U, r²SCAN's gap in a compound with moments on an open d shell can be several times too narrow, or missing.", "HSE06 can hold up the moments of an open d shell, and open a false gap in a compound that is really a metal, or make a real gap far too wide.", "r²SCAN can choose the wrong magnetic order for an end member, or give one to a crystal that really has none.", "The cell holds only 4 Ga atoms, so it is a rough stand-in for a random alloy.", "The distances are means over each shared site's 6 nearest atoms.", "The formation energy is relative to double hcp La, fcc Cu, α-Ga and O₂ molecules."], "values": {"band_gap_eV": 1.79, "mixing_energy_meV_per_atom": 12.6, "interaction_parameter_eV_per_shared_site": 0.335, "formation_energy_eV_per_atom": -2.428, "net_spin_moment_μB_per_atom": 0.0, "mean_sizes_of_spin_moments_in_atomic_spheres_μB": {"Cu": 0.77}, "density_g_per_cm3": 7.22, "volume_Å3_per_atom": 11.59, "volume_above_vegards_law_percent": 0.2, "mean_nearest_neighbour_distances_Å": {"Cu–O": 1.96, "Ga–O": 1.96}}, "structure": {"cell": {"a": 5.51, "c": 13.223}, "sites": [["La", "6a", 0, 0, 0.25], [{"Cu": 0.75, "Ga": 0.25}, "6b", 0, 0, 0], ["O", "18e", 0.4439, 0, 0.25]], "relaxed_in": "r²SCAN", "starting_structure": "one between the relaxed LaCuO3 and LaGaO3, both begun in the structure of LaCuO3, which is a measured one from the Crystallography Open Database"}, "ground_state": {"method": "r²SCAN", "program": "dft", "energy_above_hull_meV_per_atom": 13}, "notes_on_the_results": {"notes": ["The cell's spins were started in the antiferromagnetic order that was found for LaCuO3. No other start was tried, so a lower state may exist, and a real alloy's spins may be disordered. The mixing energy is taken from each end member's own lowest state, which for LaGaO3 has no moments.", "The structure is the supercell's average, in LaCuO3's symmetry, and the atoms lie up to 0.08 Å from its sites. A learned potential took the relaxation's first steps, and DFT finished it."]}, "run_times": {"this_property": ["r²SCAN single point, 9 runs: from 8 s (10 atoms, 108 k-points, spin-polarised) to 42 s (20 atoms, 108 k-points, spin-polarised, light settings) on 4 vCPUs (AMD EPYC), summing to 2.2 min.", "r²SCAN single point, 3 runs (20 atoms, 108 k-points, spin-polarised, light settings): 10 to 15 s each on 16 vCPUs (AMD EPYC), summing to 36 s.", "r²SCAN relaxation, 4 runs (10 atoms): from 6 s (196 k-points, spin-polarised, 5 steps) to 10 s (7×7×7 k-mesh, spin-polarised, 5 steps) on 16 vCPUs (AMD EPYC), summing to 30 s.", "r²SCAN single point with band energies, 2 runs (10 atoms, 7×7×7 k-mesh, spin-polarised): 7 s (bands at 25 k-points) and 9 s (bands at 177 k-points) on 16 vCPUs (AMD EPYC).", "The learned potential PET-MAD, first guess at the structure, which DFT may not use (10 atoms): 12 s on 4 vCPUs (AMD EPYC).", "r²SCAN single point, 2 runs (10 atoms): 9 s (80 k-points, spin-polarised) and 9 s (7×7×7 k-mesh) on 4 vCPUs (AMD EPYC).", "r²SCAN single point (80 atoms, 48 k-points, spin-polarised): 3.9 min on 16 vCPUs (AMD EPYC).", "r²SCAN relaxation (10 atoms, 80 k-points, 5 steps): 10 s on 4 vCPUs (AMD EPYC).", "r²SCAN relaxation (80 atoms, 3×3×3 k-mesh, spin-polarised, 5 steps): 3.5 min on 16 vCPUs (AMD EPYC).", "r²SCAN single point with band energies, 2 runs (10 atoms, 80 k-points): 7 s (bands at 15 k-points) and 9 s (bands at 61 k-points) on 4 vCPUs (AMD EPYC).", "r²SCAN single point with band energies, 2 runs (80 atoms, 48 k-points, spin-polarised): 3.8 min (bands at 7 k-points) and 12 min (bands at 119 k-points) on 16 vCPUs (AMD EPYC).", "The learned potential PET-OMat, relaxations of the shaken end members, with the choice of their supercell (80 atoms): 47 s on 4 vCPUs (AMD EPYC).", "icet and the learned potential PET-OMat, search for a special quasirandom structure, and its relaxation to start DFT from (80 atoms): 35 s on 4 vCPUs (AMD EPYC).", "HSE06 single point with band energies (80 atoms, 8 k-points, bands at 2 k-points, spin-polarised): 4.5 min on 32 vCPUs (AMD EPYC).", "Together these used 9.1 vCPU-hours.", "Its runs, timed or not, include those on its pure end members."]}}